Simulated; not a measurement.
{"formula": "NbWO5", "space_group": "C2/c", "property": "electric field gradients and quadrupole couplings", "method": {"name": "r²SCAN+U (U = 3 eV on W)", "program": "dft", "known_error": "In our tests on 74 crystals, none a known magnet or with a U, 83 quadrupole couplings lay typically 10% from the measured ones, but small ones can be far off, and in four salts with nearly degenerate d orbitals Fe's Mössbauer splittings were mostly 1.6 to 3 times too large."}, "notes": ["The gradients are for atoms at rest. Vzz is the tensor's principal value of largest size. A coupling is the size of eQVzz/h, for the isotope's tabulated quadrupole moment Q (Stone, IAEA, INDC(NDS)-0833, 2021). A site's number counts its element's sites in the structure's order.", "Spin–orbit coupling is left out, which can move the gradients at and beside W. In our tests it moved some heavy elements' by next to nothing, and Bi's in Bi₂Se₃ by over half.", "We haven't compared a gradient at W with measurement, so the known error doesn't cover it.", "The gradients are those of the magnetic state, whose order, uneven filling of the orbitals or slight distortion can give a site a gradient or an asymmetry that the structure's symmetry forbids. Where it makes a site's atoms differ, the largest is given. An NQR line leaves out the hyperfine field of that order, which would split it.", "The remaining notes are on the crystal's structure and ground state.", "The gap in r²SCAN+U may be too narrow, but a U on Mo or W can also open a gap in a crystal that is really a metal.", "The magnetic orders were compared without spin–orbit coupling, which is strong on W, and can change which is lowest.", "r²SCAN+U can choose the wrong magnetic order, or give one to a crystal that really has none.", "A U can give moments to a compound with one d electron that really has none, as it does the metal SrVO₃, and VO₂, whose ions really pair."], "caution": "The crystal's structure or ground state is in some doubt; see the notes after the results.", "values": {"sites": {"Nb": {"Vzz_1e21_V_per_m2": 16.6, "asymmetry": 0.49, "Vzz_axis": "along c", "isotope": "93Nb", "quadrupole_coupling_size_MHz": 129, "highest_NQR_line_MHz": 21.0}, "W": {"Vzz_1e21_V_per_m2": 24.7, "asymmetry": 0.51}, "O1": {"Vzz_1e21_V_per_m2": -4.73, "asymmetry": 0.13, "isotope": "17O", "quadrupole_coupling_size_MHz": 2.93, "highest_NQR_line_MHz": 0.876}, "O2": {"Vzz_1e21_V_per_m2": 4.19, "asymmetry": 0.48, "isotope": "17O", "quadrupole_coupling_size_MHz": 2.59, "highest_NQR_line_MHz": 0.747}, "O3": {"Vzz_1e21_V_per_m2": -1.27, "asymmetry": 0.65, "isotope": "17O", "quadrupole_coupling_size_MHz": 0.788, "highest_NQR_line_MHz": 0.221}}}, "structure": {"cell": {"a": 8.444, "b": 6.241, "c": 7.198, "beta": 115.28}, "sites": [["Nb", "4e", 0, 0.4767, 0.25], ["W", "4a", 0, 0, 0], ["O", "4e", 0, 0.142, 0.25], ["O", "8f", 0.0183, 0.3141, 0.9511], ["O", "8f", 0.2438, 0.032, 0.633]], "relaxed_in": "r²SCAN+U (U = 3 eV on W)", "starting_structure": "a calculated one from the Alexandria database"}, "ground_state": {"method": "r²SCAN+U", "program": "dft", "energy_above_hull_meV_per_atom": 32, "magnetic_order": "antiferromagnetic"}, "notes_on_the_results": {"notes": ["By Löwdin's projections, Nb's d orbitals hold 2.94 electrons, and dxy + dx²−y² − (dxz + dyz)/2 − dz² is +0.08, with z along the axis of Vzz. These counts move charge from anions to cations, so they compare only between sites with like neighbours, and to about 0.03 electron. A positive imbalance makes Vzz more positive, but uneven p orbitals, which aren't counted, often outweigh it.", "The remaining notes are on the crystal's structure and ground state.", "One compound that might be among its lowest competing phases, W₈O₂₁ (from the Materials Project, space group Pbam, with 116 atoms in its primitive cell), went uncalculated, so the energy above the hull may be too low.", "The electrons with a U may settle in several states, and this is the lowest that a search found in this cell."]}, "run_times": {"this_property": ["r²SCAN+U single point with electric field gradients (28 atoms, 120 k-points, spin-polarised): 34 s on 16 vCPUs (AMD EPYC).", "r²SCAN+U single point (28 atoms, 120 k-points, spin-polarised): 36 s on 16 vCPUs (AMD EPYC).", "Together these used 19 vCPU-minutes."]}}